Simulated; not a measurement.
{"formula": "Zr6PtZn5", "space_group": "Immm", "property": "relaxed structure and formation energy", "method": {"name": "r²SCAN", "program": "dft", "known_error": "On alloys and other crystals with few anions or none in our tests, it missed measured formation enthalpies by 0.05 eV per atom and volumes by 1.5% on average. Its competing phases and elements may have used any of our builds. Put on one zero, their energies agreed within 0.13 meV per atom in nine of ten, but about one magnetic run in fifty ended in another state."}, "notes": ["A learned potential took the relaxation's first steps, and DFT finished it. No distortion of lower symmetry was looked for, except any that an order of spins or orbitals brings, so the crystal may be unstable against one.", "The values with spin–orbit coupling rest on a further run, with no atom moved and the spins started along c. All the others leave it out.", "The hull is built from a list of measured and predicted phases of these elements, in the same method. Most of those were relaxed by a learned potential and then loosely by DFT, which in a few left the potential's cell as it was.", "In our tests the cohesive energies of 22 transition metals missed by 0.4 eV per atom on average, and a compound carries its elements' errors in proportion.", "The states at the Fermi level are averaged over about 0.1 eV.", "A label such as Zr1 counts that element's sites, in the structure's order.", "The formation energy is relative to ω-Zr (lower in r²SCAN than its usual form), fcc Pt and hcp Zn.", "Our list of phases has no other structure of this formula, so none was compared."], "caution": "Some of these results are doubtful; see the notes after them.", "values": {"formation_energy_eV_per_atom": -0.405, "energy_above_hull_meV_per_atom": 65, "cohesive_energy_eV_per_atom": 4.34, "band_gap_eV": 0.0, "states_at_fermi_level_per_eV_per_atom": 0.65, "unenhanced_sommerfeld_coefficient_mJ_per_K2_per_mol_of_atoms": 1.53, "density_g_per_cm3": 8.03, "volume_Å3_per_atom": 18.43, "magnetic_order": "ferromagnetic", "kind_of_order_is_decided_in_this_method": false, "net_moment_μB_per_formula_unit": 0.65, "formation_energy_with_spin_orbit_eV_per_atom": -0.405, "band_gap_with_spin_orbit_eV": 0.0, "states_at_fermi_level_with_spin_orbit_per_eV_per_atom": 0.65, "dimensions_of_bonding": 3, "is_polar": false, "nearest_neighbours_Å": {"Zr–Zn": 2.85, "Zr–Pt": 2.88}, "neighbours": {"Zr1": "6 Zn (2 at 2.88, 2 at 2.89 and 2 at 2.92 Å), 2 Pt at 2.88 Å and 6 Zr (1 at 3.27, 1 at 3.29 and 4 at 3.35 Å)", "Zr2": "7 Zn (1 at 2.85, 5 at 2.88 and 1 at 2.89 Å), 1 Pt at 2.89 Å and 6 Zr (1 at 3.28, 1 at 3.29 and 4 at 3.35 Å)", "Pt": "8 Zr (4 at 2.88 and 4 at 2.89 Å) and 6 Zn (2 at 3.28 and 4 at 3.38 Å)", "Zn1": "8 Zr (4 at 2.88 and 4 at 2.89 Å) and 2 Pt at 3.28 Å", "Zn2": "8 Zr (2 at 2.85, 4 at 2.88 and 2 at 2.92 Å), 4 Zn (2 at 3.28 and 2 at 3.31 Å) and 2 Pt at 3.38 Å", "Zn3": "8 Zr (6 at 2.88 and 2 at 2.89 Å) and 6 Zn (2 at 3.28, 2 at 3.31 and 2 at 3.36 Å)"}, "lowest_mixture_of_other_formulas": [{"formula": "ZrZn", "space_group": "Pm-3m", "share_of_atoms": 0.833, "formation_energy_eV_per_atom": -0.322, "structure_is_from": "the Materials Project"}, {"formula": "ZrPt", "space_group": "Cmcm", "share_of_atoms": 0.167, "formation_energy_eV_per_atom": -1.207, "structure_is_from": "the Materials Project"}], "energy_above_that_mixture_meV_per_atom": 65}, "structure": {"cell": {"a": 4.73, "b": 6.564, "c": 14.248}, "sites": [["Zr", "4g", 0, 0.2509, 0], ["Zr", "8l", 0, 0.2497, 0.3334], ["Pt", "2b", 0, 0.5, 0.5], ["Zn", "2c", 0.5, 0.5, 0], ["Zn", "4i", 0, 0, 0.1695], ["Zn", "4j", 0.5, 0, 0.3325]], "relaxed_in": "r²SCAN", "before_relaxation": {"source": "a calculated one from the Alexandria database", "space_group": "Immm", "cell": {"a": 4.758, "b": 6.6, "c": 14.33}, "sites": [["Zr", "4g", 0, 0.2509, 0], ["Zr", "8l", 0, 0.2497, 0.3334], ["Pt", "2b", 0, 0.5, 0.5], ["Zn", "2c", 0.5, 0.5, 0], ["Zn", "4i", 0, 0, 0.1692], ["Zn", "4j", 0.5, 0, 0.3326]]}}, "notes_on_the_results": {"notes": ["The magnetic order is undecided, since the lowest states are too close to rank with confidence. DFT often gives a metal weak moments that the real one lacks, so this one's may not be real."]}, "run_times": {"relaxation_and_ground_state": ["The learned potential PET-MAD, first guess at the structure, which DFT may not use (12 atoms): 10 s on 4 vCPUs (AMD EPYC).", "r²SCAN single point, 4 runs (12 atoms): from 9 s (144 k-points, light settings) to 24 s (144 k-points, spin-polarised, light settings) on 4 vCPUs (AMD EPYC), summing to 76 s.", "r²SCAN single point, 8 runs: from 9 s (12 atoms, 432 k-points) to 78 s (24 atoms, 120 k-points, spin-polarised, light settings) on 16 vCPUs (AMD EPYC), summing to 4.2 min.", "r²SCAN relaxation, 2 runs (12 atoms): 11 s (432 k-points, 4 steps) and 36 s (200 k-points, spin-polarised, 5 steps) on 16 vCPUs (AMD EPYC).", "r²SCAN single point with band energies (12 atoms, 432 k-points, bands at 175 k-points, spin-polarised): 43 s on 16 vCPUs (AMD EPYC).", "r²SCAN single point with density of states (12 atoms, 72 k-points, 576-point k-mesh for the density of states, spin-polarised): 12 s on 16 vCPUs (AMD EPYC).", "r²SCAN+SOC single point with density of states (12 atoms, 72 k-points, 576-point k-mesh for the density of states): 42 s on 16 vCPUs (AMD EPYC).", "Together these used 1.9 vCPU-hours."]}}